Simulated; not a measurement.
{"formula": "NiPd2Sb6", "space_group": "P-31m", "property": "Mössbauer parameters", "of": {"nucleus": "121Sb"}, "method": {"name": "r²SCAN", "program": "dft", "known_error": "In our tests its isomer shifts missed 16 measured ones by 0.5 mm/s on average, and its quadrupole couplings missed 83 measured ones of various elements, three of them Sb's, by 10% in the median."}, "notes": ["The parameters are for atoms at rest. Velocities are for the γ ray of 37.13 keV. The coupling is eQVzz, for the ground level's tabulated quadrupole moment Q of −543 mb (Stone, IAEA, INDC(NDS)-0833, 2021).", "The isomer shift is against InSb, from the density at the nucleus by a straight line that is fitted to the measured shifts of 16 sites. In our tests that line put InSb itself at +0.47 mm/s, and not at zero. How well it ranks similar crystals hasn't been tested.", "Spin–orbit coupling is left out, which can move the gradients at and beside Sb. In our tests it moved some heavy elements' by next to nothing, and Bi's in Bi₂Se₃ by over half."], "values": {"sites": {"Sb": {"isomer_shift_mm_per_s": -1.21, "quadrupole_coupling_mm_per_s": -3.01, "Vzz_1e21_V_per_m2": 6.86, "asymmetry": 0.57, "Vzz_axis": "at 86° to its shortest bond (to Ni)"}}}, "structure": {"cell": {"a": 6.684, "c": 5.39}, "sites": [["Ni", "1a", 0, 0, 0], ["Pd", "2d", "1/3", "2/3", 0.5], ["Sb", "6k", 0.3517, 0, 0.2079]], "relaxed_in": "r²SCAN", "starting_structure": "a calculated one from the Alexandria database"}, "ground_state": {"method": "r²SCAN", "program": "dft", "energy_above_hull_meV_per_atom": 73, "magnetic_order": "none"}, "notes_on_the_results": {"notes": ["By Löwdin's projections, Sb's valence shell holds 1.74 s and 3.28 p electrons, of which the p orbital along the axis of Vzz holds 1.04 electrons, and the two across it 1.12 each on average. These counts move charge from anions to cations, so they compare only between sites with like neighbours, and to about 0.03 electron. In our tests an imbalance of under 0.2 electron followed the gradient poorly. In a few test crystals an s electron was worth about −19 mm/s of shift, and a p electron +1."]}, "run_times": {"this_property": ["r²SCAN single point with electric field gradients, 2 runs (9 atoms): 11 s (1,200 k-points) and 24 s (2,160 k-points) on 16 vCPUs (Intel Xeon).", "r²SCAN single point (9 atoms, 576 k-points): 18 s on 4 vCPUs (AMD EPYC).", "Together these used 11 vCPU-minutes."]}}